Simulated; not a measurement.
{"formula": "Bi3AsS6", "space_group": "Cmc2_1", "property": "infrared spectrum", "method": {"name": "r²SCAN+rVV10, from the harmonic vibrations at Γ and the Born charges, with the response to a field in r²SCAN", "program": "dft", "known_error": "In our tests of r²SCAN on 200 measured infrared and Raman lines of 41 crystals, half of the frequencies were within 1.6% and nine in ten within 7%, soft ones worst, but no intensity was compared with a measurement."}, "notes": ["By symmetry, the optical modes are 13A2, seen in Raman spectra alone; and 16A1 + 12B1 + 16B2, seen in both Raman and infrared spectra.", "Only a few kinds of bond are examined in naming a mode's motion, so it may also stretch others.", "The lines are at their harmonic, transverse frequencies. Stability away from Γ wasn't calculated. Intensities are areas, averaged over directions and for a mole of the formula as it's written. A relative one has the largest as 100, and is null where symmetry forbids the line. Brackets give the direction of the field that is absorbed. Only the main shares of the kinetic energy are given.", "r²SCAN can greatly overstate the polar distortion of a salt of Pb or Bi, and the frequencies and the static permittivity may then be well off.", "The values leave out spin–orbit coupling.", "The remaining notes are on the crystal's structure and ground state.", "Without spin–orbit coupling, the gap in r²SCAN+rVV10 of a compound of Pb, Bi or Po can be far wider than the real one, as it is in PbTe and Bi₂Te₃.", "With spin–orbit coupling a gap in r²SCAN+rVV10 is usually too narrow, so it needn't be nearer the real one than the gap without."], "caution": "Some of these results are doubtful; see the notes after them.", "structure": {"cell": {"a": 10.864, "b": 13.618, "c": 6.904}, "sites": [["Bi", "4a", 0, 0.1069, 0], ["Bi", "8b", 0.192, 0.3888, 0.025], ["As", "4a", 0, 0.3324, 0.5966], ["S", "4a", 0, 0.2688, 0.2079], ["S", "4a", 0, 0.4721, 0.8176], ["S", "8b", 0.1556, 0.2451, 0.7356], ["S", "8b", 0.169, 0.0266, 0.2393]], "relaxed_in": "r²SCAN+rVV10", "starting_structure": "a calculated one from the Alexandria database"}, "values": {"infrared_active_lines": 44, "strongest_line_cm-1": 131, "its_intensity_km_per_mol": 982, "total_intensity_km_per_mol": 7621, "highest_polar_longitudinal_frequency_cm-1": 359, "lines": [{"frequency_cm-1": 11, "symmetry": "A2", "relative_intensity": null, "raman_active": true, "kinetic_energy": "Bi 60%, S 23%, As 17%"}, {"frequency_cm-1": 23, "symmetry": "A2", "relative_intensity": null, "raman_active": true, "kinetic_energy": "Bi 76%, As 15%"}, {"frequency_cm-1": 34, "symmetry": "B2 (∥ b)", "relative_intensity": 0, "raman_active": true, "kinetic_energy": "Bi 82%"}, {"frequency_cm-1": 38, "symmetry": "A1 (∥ c)", "relative_intensity": 0, "raman_active": true, "kinetic_energy": "Bi 91%"}, {"frequency_cm-1": 40, "symmetry": "B1 (∥ a)", "relative_intensity": 0, "raman_active": true, "kinetic_energy": "Bi 89%"}, {"frequency_cm-1": 45, "symmetry": "B1 (∥ a)", "relative_intensity": 3, "raman_active": true, "kinetic_energy": "Bi 71%, As 19%"}, {"frequency_cm-1": 48, "symmetry": "A1 (∥ c)", "relative_intensity": 5, "raman_active": true, "kinetic_energy": "Bi 94%"}, {"frequency_cm-1": 48, "symmetry": "A2", "relative_intensity": null, "raman_active": true, "kinetic_energy": "Bi 76%, S 19%"}, {"frequency_cm-1": 51, "symmetry": "B2 (∥ b)", "relative_intensity": 0, "raman_active": true, "kinetic_energy": "Bi 91%"}, {"frequency_cm-1": 61, "symmetry": "A2", "relative_intensity": null, "raman_active": true, "kinetic_energy": "Bi 92%"}, {"frequency_cm-1": 64, "symmetry": "A1 (∥ c)", "relative_intensity": 9, "raman_active": true, "kinetic_energy": "Bi 73%, As 19%"}, {"frequency_cm-1": 67, "symmetry": "B2 (∥ b)", "relative_intensity": 24, "raman_active": true, "kinetic_energy": "Bi 38%, As 32%, S 31%"}, {"frequency_cm-1": 75, "symmetry": "B2 (∥ b)", "relative_intensity": 6, "raman_active": true, "kinetic_energy": "Bi 75%"}, {"frequency_cm-1": 80, "symmetry": "B1 (∥ a)", "relative_intensity": 5, "raman_active": true, "kinetic_energy": "S 42%, Bi 32%, As 27%"}, {"frequency_cm-1": 81, "symmetry": "A1 (∥ c)", "relative_intensity": 0, "raman_active": true, "kinetic_energy": "S 56%, As 29%"}, {"frequency_cm-1": 87, "symmetry": "A2", "relative_intensity": null, "raman_active": true, "kinetic_energy": "Bi 70%, As 16%"}, {"frequency_cm-1": 99, "symmetry": "A1 (∥ c)", "relative_intensity": 11, "raman_active": true, "kinetic_energy": "Bi 59%, S 32%"}, {"frequency_cm-1": 100, "symmetry": "B1 (∥ a)", "relative_intensity": 23, "raman_active": true, "kinetic_energy": "S 52%, Bi 48%"}, {"frequency_cm-1": 103, "symmetry": "B2 (∥ b)", "relative_intensity": 11, "raman_active": true, "kinetic_energy": "Bi 56%, As 26%, S 17%"}, {"frequency_cm-1": 107, "symmetry": "B1 (∥ a)", "relative_intensity": 74, "raman_active": true, "kinetic_energy": "Bi 57%, S 37%"}, {"frequency_cm-1": 114, "symmetry": "A2", "relative_intensity": null, "raman_active": true, "kinetic_energy": "S 81%"}, {"frequency_cm-1": 117, "symmetry": "B2 (∥ b)", "relative_intensity": 7, "raman_active": true, "kinetic_energy": "S 50%, Bi 36%"}, {"frequency_cm-1": 118, "symmetry": "A1 (∥ c)", "relative_intensity": 29, "raman_active": true, "kinetic_energy": "S 45%, As 32%, Bi 23%"}, {"frequency_cm-1": 124, "symmetry": "B1 (∥ a)", "relative_intensity": 9, "raman_active": true, "kinetic_energy": "S 78%, Bi 22%"}, {"frequency_cm-1": 131, "symmetry": "A1 (∥ c)", "relative_intensity": 100, "raman_active": true, "kinetic_energy": "S 68%, Bi 17%"}, {"frequency_cm-1": 131, "symmetry": "A2", "relative_intensity": null, "raman_active": true, "kinetic_energy": "S 98%"}, {"frequency_cm-1": 136, "symmetry": "A1 (∥ c)", "relative_intensity": 19, "raman_active": true, "kinetic_energy": "S 45%, Bi 39%, As 16%"}, {"frequency_cm-1": 141, "symmetry": "B2 (∥ b)", "relative_intensity": 16, "raman_active": true, "kinetic_energy": "S 64%, Bi 25%"}, {"frequency_cm-1": 147, "symmetry": "B2 (∥ b)", "relative_intensity": 13, "raman_active": true, "kinetic_energy": "S 92%"}, {"frequency_cm-1": 148, "symmetry": "A2", "relative_intensity": null, "raman_active": true, "kinetic_energy": "S 96%"}, {"frequency_cm-1": 152, "symmetry": "B1 (∥ a)", "relative_intensity": 37, "raman_active": true, "kinetic_energy": "S 96%"}, {"frequency_cm-1": 163, "symmetry": "B1 (∥ a)", "relative_intensity": 30, "raman_active": true, "kinetic_energy": "S 97%"}, {"frequency_cm-1": 174, "symmetry": "B2 (∥ b)", "relative_intensity": 19, "raman_active": true, "kinetic_energy": "S 91%"}, {"frequency_cm-1": 180, "symmetry": "A1 (∥ c)", "relative_intensity": 0, "raman_active": true, "kinetic_energy": "S 83%, As 16%"}, {"frequency_cm-1": 188, "symmetry": "A2", "relative_intensity": null, "raman_active": true, "kinetic_energy": "S 91%"}, {"frequency_cm-1": 191, "symmetry": "A1 (∥ c)", "relative_intensity": 37, "raman_active": true, "kinetic_energy": "S 94%"}, {"frequency_cm-1": 193, "symmetry": "B1 (∥ a)", "relative_intensity": 19, "raman_active": true, "kinetic_energy": "S 98%"}, {"frequency_cm-1": 203, "symmetry": "A1 (∥ c)", "relative_intensity": 25, "raman_active": true, "kinetic_energy": "S 95%"}, {"frequency_cm-1": 205, "symmetry": "A2", "relative_intensity": null, "raman_active": true, "kinetic_energy": "S 97%"}, {"frequency_cm-1": 206, "symmetry": "B2 (∥ b)", "relative_intensity": 59, "raman_active": true, "kinetic_energy": "S 72%, As 21%"}, {"frequency_cm-1": 208, "symmetry": "B2 (∥ b)", "relative_intensity": 1, "raman_active": true, "kinetic_energy": "S 93%"}, {"frequency_cm-1": 215, "symmetry": "B2 (∥ b)", "relative_intensity": 42, "raman_active": true, "kinetic_energy": "S 84%, As 15%", "motion": "stretches As–S"}, {"frequency_cm-1": 223, "symmetry": "A1 (∥ c)", "relative_intensity": 0, "raman_active": true, "kinetic_energy": "S 89%"}, {"frequency_cm-1": 228, "symmetry": "B1 (∥ a)", "relative_intensity": 25, "raman_active": true, "kinetic_energy": "S 97%"}, {"frequency_cm-1": 231, "symmetry": "A2", "relative_intensity": null, "raman_active": true, "kinetic_energy": "S 96%"}, {"frequency_cm-1": 244, "symmetry": "A1 (∥ c)", "relative_intensity": 2, "raman_active": true, "kinetic_energy": "S 88%"}, {"frequency_cm-1": 247, "symmetry": "A1 (∥ c)", "relative_intensity": 22, "raman_active": true, "kinetic_energy": "S 89%"}, {"frequency_cm-1": 262, "symmetry": "B1 (∥ a)", "relative_intensity": 3, "raman_active": true, "kinetic_energy": "S 86%"}, {"frequency_cm-1": 267, "symmetry": "A2", "relative_intensity": null, "raman_active": true, "kinetic_energy": "S 97%"}, {"frequency_cm-1": 267, "symmetry": "B2 (∥ b)", "relative_intensity": 3, "raman_active": true, "kinetic_energy": "S 94%"}, {"frequency_cm-1": 273, "symmetry": "B2 (∥ b)", "relative_intensity": 0, "raman_active": true, "kinetic_energy": "S 93%"}, {"frequency_cm-1": 288, "symmetry": "A1 (∥ c)", "relative_intensity": 23, "raman_active": true, "kinetic_energy": "S 96%"}, {"frequency_cm-1": 289, "symmetry": "B2 (∥ b)", "relative_intensity": 0, "raman_active": true, "kinetic_energy": "S 97%"}, {"frequency_cm-1": 310, "symmetry": "B1 (∥ a)", "relative_intensity": 39, "raman_active": true, "kinetic_energy": "S 78%, As 21%", "motion": "stretches As–S"}, {"frequency_cm-1": 317, "symmetry": "A2", "relative_intensity": null, "raman_active": true, "kinetic_energy": "S 74%, As 25%", "motion": "stretches As–S"}, {"frequency_cm-1": 350, "symmetry": "A1 (∥ c)", "relative_intensity": 3, "raman_active": true, "kinetic_energy": "S 80%, As 20%", "motion": "stretches As–S"}, {"frequency_cm-1": 350, "symmetry": "B2 (∥ b)", "relative_intensity": 21, "raman_active": true, "kinetic_energy": "S 82%, As 18%", "motion": "stretches As–S"}]}, "ground_state": {"method": "r²SCAN+rVV10", "program": "dft", "energy_above_hull_meV_per_atom": 89, "magnetic_order": "none"}, "notes_on_the_results": {"notes": ["The Born charges, as means over directions and each element's atoms, are 5.26 for Bi, 3.24 for As and −3.17 for S. A line's dipole needn't follow from the mean Born charges, since their principal values run from 4.00 to 6.86 for Bi, from 2.15 to 4.91 for As and from −4.44 to −1.91 for S.", "The lowest vibration at Γ, at 11 cm⁻¹, is too near zero to tell whether the crystal would distort.", "The stiffness against its softest strain is too small, or too uncertain, to tell whether the structure is mechanically stable."]}, "run_times": {"this_property": ["r²SCAN+rVV10 finite-difference Γ-point phonons with their ground state (20 atoms, 36 k-points): 6.8 min on 16 vCPUs (Intel Xeon).", "r²SCAN DFPT permittivity and Born charges with their ground state (20 atoms, 36 k-points, further k-points of its own for the field's response): 1.9 min on 16 vCPUs (Intel Xeon).", "Together these used 2.3 vCPU-hours."]}}